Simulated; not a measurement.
{"formula": "Sc8Sb3PTe4", "space_group": "R-3m", "property": "Mössbauer parameters", "of": {"nucleus": "121Sb"}, "method": {"name": "r²SCAN", "program": "dft", "known_error": "In our tests its isomer shifts missed 16 measured ones by 0.5 mm/s on average, and its quadrupole couplings missed 83 measured ones of various elements, three of them Sb's, by 10% in the median."}, "notes": ["The parameters are for atoms at rest. Velocities are for the γ ray of 37.13 keV. The coupling is eQVzz, for the ground level's tabulated quadrupole moment Q of −543 mb (Stone, IAEA, INDC(NDS)-0833, 2021).", "The isomer shift is against InSb, from the density at the nucleus by a straight line that is fitted to the measured shifts of 16 sites. In our tests that line put InSb itself at +0.47 mm/s, and not at zero. How well it ranks similar crystals hasn't been tested.", "Spin–orbit coupling is left out, which can move the gradients at and beside Sb and Te. In our tests it moved some heavy elements' by next to nothing, and Bi's in Bi₂Se₃ by over half."], "caution": "Some of these results are doubtful; see the notes after them.", "structure": {"cell": {"a": 8.211, "c": 20.301}, "sites": [["Sc", "6c", 0, 0, 0.2456], ["Sc", "18h", 0.1552, 0.8448, 0.574], ["Sb", "9d", 0.5, 0, 0.5], ["P", "3b", 0, 0, 0.5], ["Te", "3a", 0, 0, 0], ["Te", "9e", 0.5, 0, 0]], "relaxed_in": "r²SCAN", "starting_structure": "a calculated one from the Alexandria database"}, "values": {"sites": {"Sb": {"isomer_shift_mm_per_s": 1.54, "quadrupole_coupling_mm_per_s": 0.19, "Vzz_1e21_V_per_m2": -0.44, "asymmetry": 0.26, "Vzz_axis": "at 74° to its shortest bond (to Sc)"}}}, "ground_state": {"method": "r²SCAN", "program": "dft", "energy_above_hull_meV_per_atom": 50, "magnetic_order": "none"}, "notes_on_the_results": {"notes": ["At Sb, a coarser mesh of k-points changes the quadrupole coupling by 0.01 mm/s.", "By Löwdin's projections, Sb's valence shell holds 1.58 s and 4.11 p electrons, of which the p orbital along the axis of Vzz holds 1.37 electrons, and the two across it 1.37 each on average. These counts move charge from anions to cations, so they compare only between sites with like neighbours, and to about 0.03 electron. In our tests an imbalance of under 0.2 electron followed the gradient poorly. In a few test crystals an s electron was worth about −19 mm/s of shift, and a p electron +1."]}, "run_times": {"this_property": ["r²SCAN single point with electric field gradients, 2 runs (16 atoms): 8 s (6×6×6 k-mesh) and 10 s (8×8×8 k-mesh) on 16 vCPUs (AMD EPYC).", "r²SCAN single point (16 atoms, 8×8×8 k-mesh): 25 s on 16 vCPUs (AMD EPYC).", "Together these used 11 vCPU-minutes."]}}